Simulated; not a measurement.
{"formula": "Na3PaHf2S6", "space_group": "C2/m", "property": "Bader charges", "method": {"name": "r²SCAN, with Bader's analysis of the density", "program": "our DFT code", "known_error": "In our tests on over 100 crystals, our DFT code's and VASP's mean charges of an element differed by 0.01 e in the median, and by about 0.3 e at most, in perchlorates, where our DFT code's match a calculation with all the electrons."}, "notes": ["A Bader charge is not an oxidation state: in a salt it's usually smaller, and in an alloy it also counts how the atoms share the space.", "Our own script averages the atoms' charges, and gives any maximum of the density on a bond between two like atoms of a non-metal or metalloid to those atoms.", "Electrons between the atoms, as in an electride, count as an atom's unless the density has a maximum there.", "The values leave out spin–orbit coupling.", "The remaining notes are on the crystal's structure and ground state.", "Few compounds of Pa have been made, so a missing competing phase is likelier than usual.", "A partly filled 5f shell has several states in r²SCAN, and a calculation can end in one that is up to 0.1 eV per atom above the lowest, with another gap and another ranking of the magnetic orders. In our tests, r²SCAN's volumes for metals with moments on uranium, plutonium or americium ran from 6% too small to 15% too large.", "The ground state's moments on protactinium are the spins alone, without the orbital moments that spin–orbit coupling brings. The real moments on protactinium, and their order, may be quite different, and in many such metals they vanish.", "DFT can miss strong correlation in the 5f bands of protactinium, so the real states at the Fermi level may be quite different.", "r²SCAN can give a metal moments that are too large, or that the real one lacks, and can choose the wrong order."], "caution": "The crystal's structure or ground state is in some doubt; see the notes after the results.", "values": {"mean_charges_e": {"Na": 0.86, "Pa": 2.02, "Hf": 1.94, "S": -1.42}, "mean_basin_volumes_Å3": {"Na": 8.9, "Pa": 19.9, "Hf": 13.7, "S": 28.6}}, "structure": {"cell": {"a": 6.469, "b": 11.195, "c": 7.121, "beta": 107.65}, "sites": [["Na", "2a", 0, 0, 0], ["Na", "4g", 0, 0.3367, 0], ["Pa", "2d", 0, 0.5, 0.5], ["Hf", "4h", 0, 0.1694, 0.5], ["S", "4i", 0.2263, 0, 0.7257], ["S", "8j", 0.2509, 0.3261, 0.728]], "relaxed_in": "r²SCAN", "starting_structure": "a calculated one from the Alexandria database"}, "ground_state": {"method": "r²SCAN", "program": "our DFT code", "energy_above_hull_meV_per_atom": 62, "magnetic_order": "antiferromagnetic"}, "notes_on_the_results": {"notes": ["The remaining notes are on the crystal's structure and ground state.", "In its magnetic order, a distortion shifts atoms by up to 0.04 Å, which is averaged out in the structure that is given."]}, "run_times": {"this_property": ["Our DFT code, r²SCAN single point with Bader charges (24 atoms, 256 k-points, spin-polarised): 3.8 min on 16 vCPUs (Intel Xeon)."]}}